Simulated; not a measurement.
{"film": "amorphous InGaZnO₄ (cooled at 270 K/ps)", "defect": "one added H", "method": "Plane-wave PAW DFT in VASP 6.6.1, with the potentials In_d, Ga_d_GW, Zn, O and H, at 450 eV, in a periodic amorphous cell of about 72 metal atoms, made self-consistent at the one k-point (¼, ¼, ¼). Each run begins with a rough one in PBEsol, which in a charged cell gives a BRMIX warning, as it starts from neutral atoms. Every run is a single point at a structure that r²SCAN relaxed in our DFT code, in a cell that a learned potential had quenched. A defect's structure is a minimum from a search about one site. It needn't be the lowest there, nor its charge the stable one. The cell has one defect for about 100 O, and a uniform background cancels any charge. Its O are matched to the perfect film's by the least movement, which also names any vacant site, and a distance from the defect is from the nearest of that site and its H. r²SCAN and LAK are meta-GGAs, and HSE06 is a screened hybrid. A shift is a core electron's binding energy, as XPS sees it, less its element's mean in the perfect cell. An initial-state shift has no hole, and is that of the depth of r²SCAN's 1s level, for the metals too. A shift with the hole comes from the cost in total energy of taking an electron from one atom's O 1s, In 3d, Ga 2p or Zn 2p shell and out of the cell, while the valence electrons relax, without spin, and the atoms and the other core electrons are held. That cost less the 1s level's depth is set against its mean over eight O, or two atoms of that metal, drawn at random from the perfect cell, and the difference is added to the initial-state shift. A defect's cell is aligned with the perfect one on the levels of the half of the atoms that lie furthest from the defect. The atoms described are any hydroxyl's O, the nearest metal to any H on metal and, where electrons are trapped, the nearby metal or pair of metals whose spheres gain most s electrons in r²SCAN. Beside an H, those must also match the metals that hold the electrons in our DFT code. If that leaves no O or no metal, the most changed one is added, which is that within 4 Å whose 1s level the defect moves most, up or down. In, Ga and Zn count as bonded to O within 2.65, 2.35 and 2.5 Å, and to H within 2.45, 2.2 and 2.25, and H to O within 1.3.", "film's_making": "The film is modelled by 8 cubic, periodic and stoichiometric cells of 168 atoms, with no surface and no hydrogen of their own. A learned potential cooled each from a melt, at 270 K/ps from 1,900 to 700 K, at no pressure. r²SCAN relaxed the cells to zero pressure, though a cube keeps a shear stress of about 1 GPa, and aged them: it put a vacancy (neutral, and +2) or a proton at each O, or a hydride beside each metal atom, relaxed, undid that and relaxed again, and kept any form that was over 0.04 eV lower with no O–O or metal–metal bond. A wider search can still find lower ones. A sputtered or ALD film isn't made so, and its structure may differ.", "known_errors": "An initial-state shift can have the wrong sign beside a defect: in our first 450 or so defects, r²SCAN's hole added 0.4 to 1.0 eV at a hydroxyl, and took 0.3 to 1.0 eV from a metal with trapped electrons, 0.2 ± 0.1 from a hydride's metal and 0.1 ± 0.2 from an O beside a vacancy. Beside a charged defect that was alone, with no free carriers, the shifts would be roughly 0.2 eV higher for each positive charge and lower for each negative one, which can be 100% of them, and that isn't added. The few drawn atoms leave the zero of the shifts with a hole unsure by about 0.04 eV, or 8% of a shift of 0.5 eV. In five defects' cells, a cutoff of 600 eV or four k-points moved r²SCAN's shifts by at most 0.01 eV, or 2% of their mean size. Between gases, such shifts were within about 5% of those of PySCF with all electrons, though each metal had only two or three gases. No larger cell was tried, and no second code has repeated a film.", "lab_check": "Against hydroxyls' measured O 1s shifts in eight crystalline hydroxides and oxyhydroxides, r²SCAN's were 14% (0.16 eV) off on average, mostly too small, which passes our bar of 25%. LAK's and HSE06's were 12% off. In amorphous InGaZnO₄, ZnGa₂O₄ and ZnAl₂O₄, seven separations of O 1s from a metal's line, less the same in that metal's own oxide, were 92% (0.23 eV) off in r²SCAN, which misses that bar, though the sources themselves scatter by 0.1 to 0.3 eV. The shifts of metal–metal bonds in GaSe and InSe had the right sign and were 33% too small, but are too few for a test. No shift at a vacancy or a hydride was checked.", "series": "XPS shifts: added H atoms in amorphous InGaZnO₄ (cooled at 270 K/ps)", "cell": {"name": "cell 1, site 118", "atoms_with_no_defect": "In24 Ga24 Zn24 O96", "side_Å": 13.06, "film's_density_g/cm³": 5.75}, "charge": "−1", "hydrogen_is": "H on metal", "atoms_within_4_Å_of_the_defect_or_described_below,_by_their_numbers_in_this_cell,_xyz_in_Å": "H 168: 0.00 0.00 0.00; Ga 38: 1.11 0.47 0.98; O 74: -2.18 0.66 1.47; O 92: 2.68 -0.51 0.25; O 125: 0.78 0.48 2.76; O 153: 2.06 2.00 0.56; Zn 64: -1.31 -2.46 -0.97; O 113: -1.00 -1.23 -2.54; In 9: -0.91 0.98 -2.72; O 83: 1.25 1.36 -2.46; O 137: 0.87 -2.67 -1.26; Zn 48: 2.64 1.21 -1.13; O 130: -2.08 2.05 -1.20; Ga 34: 2.28 -2.24 -0.08; O 95: -1.97 -2.44 0.80; Ga 29: -3.17 1.33 0.09; Ga 27: -2.99 -1.06 1.47; In 11: -1.14 0.75 3.48; O 94: 1.42 -3.39 1.09; Ga 47: 0.50 -2.32 -3.04; O 152: -3.92 -0.40 -0.21", "about_this_form": ["This form came from a search for H on metal, which usually isn't the lowest at this charge: in r²SCAN a hydroxyl beside a metal–metal bond is often lower.", "The film doesn't go back once this defect is undone, so its changes include a lasting rearrangement."], "atoms": [{"line": "O 1s of atom 125", "is": "the most changed O within 4 Å", "neighbours_(and_how_many_O_each_metal_has)": "Ga at 1.81 Å (3 O), Zn at 2.00 Å (4 O), In at 2.07 Å (6 O)", "from_the_defect_Å": 2.91, "in_the_perfect_film": "Ga at 1.83 Å (4 O), In at 2.07 Å (6 O), Zn at 2.07 Å (4 O)", "moved_from_there_Å": 0.24, "initial-state_shift_in_r²SCAN_eV": -0.2, "of_which_the_change_from_the_perfect_film_eV": 0.24, "shift_with_the_hole_eV": {"r²SCAN": -0.15, "LAK": -0.16, "HSE06": -0.18}}, {"line": "Ga 2p of atom 38", "is": "the nearest metal to an H on metal", "neighbours": "O at 1.81, 1.85 and 1.99 Å; H at 1.55 Å; nearest metal Zn at 2.70 Å", "from_the_defect_Å": 1.55, "in_the_perfect_film": "O at 1.83, 1.85, 1.85 and 1.85 Å; nearest metal Zn at 2.60 Å", "moved_from_there_Å": 1.41, "initial-state_shift_in_r²SCAN_eV": -0.12, "of_which_the_change_from_the_perfect_film_eV": 0.14, "shift_with_the_hole_eV": {"r²SCAN": -0.21, "LAK": -0.22, "HSE06": -0.26}}], "other_atoms_within_4_Å": {"columns": "the atom (and its neighbours), its distance from the defect in Å, its initial-state shift in r²SCAN, and the change in that from the perfect film, in eV", "rows": ["O 74 (InGa2) 2.72 -0.53 -0.11", "O 92 (Ga2Zn2, was Ga2Zn) 2.74 0.42 -0.01", "O 153 (InGaZn) 2.93 -0.44 -0.10", "Zn 64 (5 O) 2.94 0.28 0.11", "O 113 (InGa2Zn) 3.00 0.55 0.03", "In 9 (6 O) 3.04 0.19 0.10", "O 83 (InZn3) 3.08 0.16 -0.11", "O 137 (InGa2Zn) 3.08 0.23 0.02", "Zn 48 (4 O) 3.11 0.06 -0.08", "O 130 (In2Ga) 3.16 0.05 0.01", "Ga 34 (4 O) 3.20 0.28 0.13", "O 95 (InGaZn) 3.24 0.08 0.07", "Ga 29 (4 O) 3.44 -0.02 -0.06", "Ga 27 (5 O) 3.49 -0.17 0.00", "In 11 (6 O) 3.74 -0.18 -0.16", "O 94 (In2Ga) 3.84 -0.05 0.06", "Ga 47 (4 O) 3.86 0.23 0.04", "O 152 (Ga3) 3.95 -0.10 -0.08"]}, "initial-state_shifts_in_r²SCAN_of_the_cell's_96_O": {"mean_change_from_the_perfect_film_of_the_11_within_4_Å_eV": 0.0, "greatest_eV": {"here": 0.89, "at_the_same_sites_in_the_perfect_film": 0.82}, "number_over_+0.8_eV": {"here": 2, "at_the_same_sites_in_the_perfect_film": 1}}, "rough_addition_to_the_shifts_beside_the_defect_if_it_were_alone,_with_no_background_or_free_carriers,_as_a_point_charge_in_the_film's_calculated_static_permittivity_eV": -0.21, "mean_seconds_for_one_hole_on_16_vCPUs,_with_the_last_two_starting_from_r²SCAN's_orbitals": {"the start in PBEsol": 412, "r²SCAN": 720, "LAK": 839, "HSE06": 3702}, "run_times": ["r²SCAN ground state, with core levels and field gradients, in VASP, 2 runs (168 to 169 atoms): 793 to 1,134 s each on 16 vCPUs (AMD EPYC).", "single points with a core hole in r²SCAN, then LAK, then HSE06, in VASP, 2 runs (169 atoms): 5,329 to 6,022 s each on 16 vCPUs (AMD EPYC, Intel Xeon).", "LAK ground state, with core levels and field gradients, in VASP (169 atoms): 854 s on 16 vCPUs (Intel Xeon).", "HSE06 ground state, with core levels and field gradients, in VASP (169 atoms): 4,462 s on 16 vCPUs (AMD EPYC)."]}